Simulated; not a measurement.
{"formula": "InRhO3", "space_group": "Pnma", "property": "elastic stiffness", "method": {"name": "r²SCAN, from the stresses under small strains with the atoms relaxed, at 0 K", "program": "dft", "known_error": "In our tests of r²SCAN on semiconductors and insulators without moments, the bulk modulus was typically 6% from the measured one (167 crystals), and the shear modulus 4%, mostly too high (57)."}, "notes": ["The remaining notes are on the crystal's structure and ground state.", "A real form can lie above another if it is made at high pressure or temperature. DFT can also misrank two forms, as r²SCAN puts rutile above anatase, and hcp Co above bcc.", "The gap of an oxide of Zn, Cd, In or tetravalent Sn in r²SCAN is often half the real one."], "caution": "Some of these results are doubtful; see the notes after them.", "structure": {"cell": {"a": 5.435, "b": 7.729, "c": 5.255}, "sites": [["In", "4c", 0.0646, 0.25, 0.4744], ["Rh", "4a", 0, 0, 0], ["O", "4c", 0.431, 0.25, 0.6374], ["O", "8d", 0.1983, 0.5775, 0.695]], "relaxed_in": "r²SCAN", "starting_structure": "a calculated one from the Materials Project"}, "values": {"bulk_modulus_GPa": null, "shear_modulus_GPa": null, "young_modulus_GPa": null, "poisson_ratio": null, "elastically_stable": null, "elastic_constants_GPa": null, "density_g_per_cm3": 8.0}, "ground_state": {"method": "r²SCAN", "program": "dft", "energy_above_hull_meV_per_atom": 47, "magnetic_order": "none"}, "notes_on_the_results": {"notes": ["A strain of about 1% moves atoms by up to 0.25 Å, too far for the stresses to be taken as linear in it, so there are no reliable elastic constants. The crystal is very soft along that motion, or unstable. Atoms of the site O2, counting that element's sites in the structure's order, move furthest, one of them roughly along [111], under the strain ε₃ = +1%, ε₆ = −1.5% (x along a and y in the plane of a and b).", "A linear fit to the stresses all the same gives, in GPa, C₁₁ = 383, C₁₂ = 146, C₁₃ = 183, C₂₂ = 246, C₂₃ = 194, C₃₃ = 279, C₄₄ = 46.5, C₅₅ = 133, C₆₆ = 32.0 (atoms relaxed under strains of about 1%, x along a and y in the plane of a and b). Hill's mean of those gives a bulk modulus of 214 GPa and a shear modulus of 58.6 GPa. These numbers may be far off, and don't count as results.", "The remaining notes are on the crystal's structure and ground state.", "Another structure of this formula, one from the Materials Project in space group P2_1/c, lies 30 meV per atom below the crystal."]}, "run_times": {"this_property": ["r²SCAN relaxation in a fixed cell for the elastic constants, 6 runs (20 atoms, 240 k-points): from 27 s (4 steps) to 48 s (7 steps) on 16 vCPUs (AMD EPYC), summing to 3.7 min."]}}